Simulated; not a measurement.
{"property": "core-level binding energies and their shifts (XPS)", "surface": "bare monoclinic HfO₂(001)", "species": "BF3 (boron trifluoride), after a reaction on the surface. It is split into BF2 (bonded to the surface's Hf and O) and F (bonded to the surface's Hf). Within the adsorbate 1 B–F bond opened. Within the slab 1 Hf–O bond opened and 1 Hf–O bond formed.", "structure_from": "r²SCAN+rVV10 in our DFT code relaxed it, after a search with a learned potential. That search was for the whole adsorbate and met this product on the way, so other products may lie lower, and the barrier to it wasn't calculated. In that functional it lies at -4.38 eV from the clean slab and the free adsorbate.", "series": ["Core levels of the products of the adsorption of the compounds MF3 on bare monoclinic HfO₂(001), changing the central atom M", "Core levels of the products of the adsorption of BF3 on monoclinic HfO₂(001), changing how the surface is ended"], "slab": "The slab was cut from the bulk crystal, with 4 trilayers, of which the lowest is held. Its back is bare and relaxed. Here its cell has 64 O, 32 Hf, B and 3 F in all, on 1.06 nm², which makes 0.95 of the added species per nm². The clean face is metastable, as a rearranged form of a slab of 96 atoms lies about 0.4 eV lower in r²SCAN+rVV10.", "definition": "A binding energy is the energy that takes one electron out of that atom's core shell, with the other electrons relaxed and the nuclei held, as in the main line of an X-ray photoelectron spectrum (XPS). It counts from the clean face's vacuum level, with the substrate's own lines held where they are on the clean face, as spectra are aligned in practice. A measured spectrum counts from the sample's Fermi level, and so lies several eV lower, so it's the distances between the lines here, the substrate's included, that compare with one. A shift is this line less the other, so that a positive one is a higher binding energy. Its initial-state part is the change in the depth of the shell's Kohn–Sham level without a hole, and its final-state part is the rest, which is negative where the hole is better screened. Satellites, multiplets and vibrations are left out.", "method": "Plane-wave PAW DFT in VASP 6.6.1, in r²SCAN, HSE06 and PBEsol, all on that one structure, with a cutoff of 450 eV, real-space projectors, Gaussian smearing of 0.05 eV, the Γ point, and the Coulomb kernel cut off across the vacuum. The PAW files are O, Hf_sv_GW, B and F. Each energy is the difference of two self-consistent total energies, with and without the hole (ΔSCF). The hole is spherical and has no spin, and the rest of the core is frozen. The runs have no spin. The electron leaves the slab. Our own classical correction turns the thin slab, with a hole in every cell, into a thick solid with one hole. It treats the hole as a charge in a layered dielectric (after Komsa and Pasquarello, Phys. Rev. Lett. 110, 095505, 2013), whose permittivity is the slab's own answer to a field in r²SCAN. With a hole the bands' fillings are held, with few or no empty bands, so VASP's warnings of too few bands and of their order are expected. The energy is minimised until a step gains under 3 meV, or for at most 16 steps (twice, if those still gain over 30), in PBEsol from the ground state's orbitals, and then in each other functional from the last one's. That aims at the state which grows out of the ground state, though where the hole pulls an empty level down, electrons can drift into it. Charges are Bader's, from critic2, and count the hole's own. They're only a rough guide to a shift, since a hole makes its atom's basin swell, and the border between two atoms of one element moves easily. So a species' gain of Bader electrons overstates what the hole draws from the slab, most of all where its atom is bonded to the surface. A bond here is a distance within about 0.4 Å of the sum of two covalent radii.", "scale": "The calculation gives only differences, so each functional is made to match one measured line of each element, which no shift depends on: B 1s at 199.98 eV in BCl3 gas (as given by Beach, 1985); F 1s at 694.31 eV in HF gas (as given by Beach, 1985); Hf 4f7/2 at 14.2 eV from the Fermi level in hafnium (as given by the X-Ray Data Booklet), with HSE06 made to match r²SCAN on HfCl4 gas instead; O 1s at 539.9 eV in H2O gas (as given by Ozaki et al., 2016). ", "known_errors": "Our lab check was on OH, water and small molecules on oxides, half of them on TiO₂. r²SCAN missed 14 measured shifts between two lines of one element in one sample by 0.30 eV on average, or 11% of their mean size (HSE06 by 0.31 eV and PBEsol by 0.29 eV), and by 1.1 at most, and had the right sign in 14 of the 14 of 0.2 eV or more. It missed 4 distances between lines of unlike elements by 0.34 eV on average, or 0.16% (HSE06 by 0.26 eV and PBEsol by 0.53 eV), and by 0.5 at most. That met our own marks. It had no case like this one, with such a species on this sort of substrate, so these values' errors may be larger. A transition metal's own line in a compound is less sure: r²SCAN missed 6 measured shifts of Ti, Cr, Fe and Co between gases by 0.45 eV on average, or 18% (HSE06 by 0.30 eV). The scale of Hf is set in a metallic crystal, and carries over to other materials less well. On such scales r²SCAN's binding energies of gases were off from measurements by -0.1 to +0.1 eV for Sn, -1.2 to -0.3 eV for Ti, -1.1 to -0.3 eV for Cr, +0.3 to +0.4 eV for Fe and +0.2 to +0.9 eV for Co (at most 0.3%), and no other element was tested. A distance between such a line and another element's has that error too, and shifts between like compounds should be surer. On the molecules by which we chose the PAW files, r²SCAN's shifts differed on average from those of all-electron PySCF, whose whole core relaxes, by 0.10 eV for B (3%; 5 molecules; 0.12 eV in the final-state part alone), 0.03 eV for F (3%; 8 molecules; 0.01 eV in the final-state part alone), 0.04 eV for Hf (2%; 3 molecules; 0.25 eV in the final-state part alone) and 0.03 eV for O (2%; 8 molecules; 0.05 eV in the final-state part alone). In tests on a few insulators and semiconductors, a line moved by 0.03 eV on average and 0.16 at most with the holes twice as far apart, at the same coverage (21 holes, in PBEsol); by 0.03 eV on average and 0.10 at most with a thicker slab (9 holes, in PBEsol); by 0.01 eV on average and 0.08 at most with a finer k-mesh (15 holes, in PBEsol); by 0.03 eV on average and 0.13 at most with a cutoff of 600 eV and exact projectors (9 holes, in r²SCAN). Between our thin slabs of one compound, the distance of the substrate's own lines from each other varies by up to about 0.4 eV (0.7 in SrTiO₃). No shift of a surface species from a free molecule was checked against measurements, and such a one also has the error of the face's vacuum level. The lines are for this coverage, and include the field of the species in the other cells. In three PBEsol tests outside metals, a quarter of the coverage moved a line by 0.14 to 0.37 eV, or 14 to 27% of the species' change to the vacuum level. A line also depends on its structure: bonds 0.02 Å shorter moved one molecule's Hf 4f by 0.22 eV.", "substrate": {"about": "Its own lines are of a hole on one atom near the clean slab's middle, which is only 5 Å under its outermost atoms, moved by their initial-state shifts to the mean of that element's atoms there.", "binding_energy_eV": {"Hf 4f7/2": {"r²SCAN": 22.11, "HSE06": 22.1, "PBEsol": 21.76}, "O 1s": {"r²SCAN": 536.05, "HSE06": 536.04, "PBEsol": 536.18}}, "standard_deviation_of_those_atoms'_levels_in_r²SCAN_eV": {"Hf": 0.02, "O": 0.19}, "electronic_permittivity_in_the_slab's_middle_in_r²SCAN": 4.2, "change_of_the_vacuum_level_from_the_clean_face's_in_r²SCAN_eV": 0.74}, "lines": [{"line": "B 1s", "atom": "B1", "which_is": "B in BF2, bonded to 2 F, and to 2 O of the surface", "atoms_like_it_with_itself": 1, "bond_lengths_ang": {"F": [1.34, 1.55], "surface O": [1.46, 1.46]}, "height_over_the_clean_face's_outermost_heavy_atom_ang": 0.7, "binding_energy_eV": {"r²SCAN": 199.21, "HSE06": 199.13, "PBEsol": 199.15}, "shifts": [{"from": "free BF3's B bonded to 3 F", "eV": {"r²SCAN": -3.7, "HSE06": -3.73, "PBEsol": -3.59}, "initial-state_part_in_r²SCAN_eV": -0.86, "final-state_part_in_r²SCAN_eV": -2.84}], "in_r²SCAN": {"bader_charge_without_and_with_the_hole_e": [2.43, 2.17], "species'_gain_of_bader_electrons_with_the_hole": 0.82, "correction_for_the_hole's_images_already_included_eV": 3.09}}, {"line": "F 1s", "atom": "F2", "which_is": "F, bonded to 2 Hf of the surface", "atoms_like_it_with_itself": 1, "bond_lengths_ang": {"surface Hf": [2.06, 2.19]}, "height_over_the_clean_face's_outermost_heavy_atom_ang": 0.3, "binding_energy_eV": {"r²SCAN": 690.5, "HSE06": 690.44, "PBEsol": 690.51}, "shifts": [{"from": "free BF3's F bonded to B", "eV": {"r²SCAN": -4.31, "HSE06": -4.37, "PBEsol": -4.27}, "initial-state_part_in_r²SCAN_eV": -1.38, "final-state_part_in_r²SCAN_eV": -2.93}], "in_r²SCAN": {"bader_charge_without_and_with_the_hole_e": [-0.74, 0.0], "species'_gain_of_bader_electrons_with_the_hole": 0.24, "correction_for_the_hole's_images_already_included_eV": 2.99}}, {"line": "F 1s", "atom": "F3", "which_is": "F in BF2, bonded to B, and to Hf of the surface", "atoms_like_it_with_itself": 1, "bond_lengths_ang": {"B": [1.55], "surface Hf": [2.12]}, "height_over_the_clean_face's_outermost_heavy_atom_ang": 0.5, "binding_energy_eV": {"r²SCAN": 692.04, "HSE06": 691.98, "PBEsol": 692.0}, "shifts": [{"from": "free BF3's F bonded to B", "eV": {"r²SCAN": -2.76, "HSE06": -2.83, "PBEsol": -2.79}, "initial-state_part_in_r²SCAN_eV": -0.22, "final-state_part_in_r²SCAN_eV": -2.54}], "in_r²SCAN": {"bader_charge_without_and_with_the_hole_e": [-0.81, -0.03], "species'_gain_of_bader_electrons_with_the_hole": 0.21, "correction_for_the_hole's_images_already_included_eV": 3.07}}, {"line": "F 1s", "atom": "F4", "which_is": "F in BF2, bonded to B", "atoms_like_it_with_itself": 1, "bond_lengths_ang": {"B": [1.34]}, "height_over_the_clean_face's_outermost_heavy_atom_ang": 2.1, "binding_energy_eV": {"r²SCAN": 691.26, "HSE06": 691.22, "PBEsol": 691.29}, "shifts": [{"from": "free BF3's F bonded to B", "eV": {"r²SCAN": -3.54, "HSE06": -3.59, "PBEsol": -3.5}, "initial-state_part_in_r²SCAN_eV": -1.84, "final-state_part_in_r²SCAN_eV": -1.7}], "in_r²SCAN": {"bader_charge_without_and_with_the_hole_e": [-0.83, 0.0], "species'_gain_of_bader_electrons_with_the_hole": 0.19, "correction_for_the_hole's_images_already_included_eV": 3.35}}, {"line": "Hf 4f7/2", "atom": "Hf5", "which_is": "surface Hf bonded to 4 O, and to 2 F of the species", "atoms_like_it_with_itself": 1, "bond_lengths_ang": {"O": [1.91, 2.03, 2.15, 2.18], "species F": [2.06, 2.12]}, "height_over_the_clean_face's_outermost_heavy_atom_ang": -0.8, "binding_energy_eV": {"r²SCAN": 22.39, "HSE06": 22.39, "PBEsol": 22.04}, "shifts": [{"from": "the substrate's own line", "eV": {"r²SCAN": 0.28, "HSE06": 0.29, "PBEsol": 0.29}, "initial-state_part_in_r²SCAN_eV": -0.09, "final-state_part_in_r²SCAN_eV": 0.37}], "in_r²SCAN": {"bader_charge_without_and_with_the_hole_e": [2.64, 2.81], "correction_for_the_hole's_images_already_included_eV": 2.85}}, {"line": "O 1s", "atom": "O6", "which_is": "surface O bonded to 2 Hf, and to B of the species", "atoms_like_it_with_itself": 2, "bond_lengths_ang": {"Hf": [2.12, 2.26], "species B": [1.46]}, "height_over_the_clean_face's_outermost_heavy_atom_ang": 0.1, "binding_energy_eV": {"r²SCAN": 536.73, "HSE06": 536.74, "PBEsol": 536.81}, "shifts": [{"from": "the substrate's own line", "eV": {"r²SCAN": 0.68, "HSE06": 0.7, "PBEsol": 0.63}, "initial-state_part_in_r²SCAN_eV": -0.05, "final-state_part_in_r²SCAN_eV": 0.73}], "in_r²SCAN": {"bader_charge_without_and_with_the_hole_e": [-1.47, -0.85], "range_of_the_like_atoms'_initial-state_shifts_from_this_one_eV": [0.0, 0.18], "correction_for_the_hole's_images_already_included_eV": 2.97}}, {"line": "Hf 4f7/2", "atom": "Hf7", "which_is": "surface Hf bonded to 6 O, and to F of the species", "atoms_like_it_with_itself": 1, "bond_lengths_ang": {"O": [2.03, 2.06, 2.08, 2.17, 2.22, 2.52], "species F": [2.19]}, "height_over_the_clean_face's_outermost_heavy_atom_ang": -1.1, "binding_energy_eV": {"r²SCAN": 22.14, "HSE06": 22.12, "PBEsol": 21.8}, "shifts": [{"from": "the substrate's own line", "eV": {"r²SCAN": 0.02, "HSE06": 0.02, "PBEsol": 0.04}, "initial-state_part_in_r²SCAN_eV": -0.17, "final-state_part_in_r²SCAN_eV": 0.19}], "in_r²SCAN": {"bader_charge_without_and_with_the_hole_e": [2.66, 2.8], "correction_for_the_hole's_images_already_included_eV": 2.82}}, {"line": "Hf 4f7/2", "atom": "Hf8", "which_is": "surface Hf bonded to 6 O", "atoms_like_it_with_itself": 1, "bond_lengths_ang": {"O": [1.96, 2.03, 2.03, 2.18, 2.26, 2.28]}, "height_over_the_clean_face's_outermost_heavy_atom_ang": -0.9, "binding_energy_eV": {"r²SCAN": 22.26, "HSE06": 22.26, "PBEsol": 21.91}, "shifts": [{"from": "the substrate's own line", "eV": {"r²SCAN": 0.15, "HSE06": 0.16, "PBEsol": 0.16}, "initial-state_part_in_r²SCAN_eV": -0.06, "final-state_part_in_r²SCAN_eV": 0.21}], "in_r²SCAN": {"bader_charge_without_and_with_the_hole_e": [2.61, 2.75], "correction_for_the_hole's_images_already_included_eV": 2.83}}], "agreement_of_the_functionals": {"shifts_whose_sign_they_agree_on": 7, "shifts_whose_sign_they_disagree_on": 0, "other_shifts_within_0.1_eV_of_zero_in_one_or_more": 1, "their_mean_span": "0.06 eV, or 3% of the shifts' mean size"}, "clean_face's_top_atoms'_binding_energies_in_r²SCAN_eV": ["O bonded to 2 Hf, 0.3 Å deep: 535.15", "Hf bonded to 5 O, 0.9 Å deep: 22.14", "Hf bonded to 6 O, 1.1 Å deep: 21.97", "O bonded to 3 Hf, 1.7 Å deep: 536.33", "O bonded to 4 Hf, 2.0 Å deep: 536.36", "O bonded to 4 Hf, 2.6 Å deep: 536.13"], "structure": {"about": "In Å, with z along the outward normal. The atoms with lines are numbered, and the rest of the species and the slab's nearest atoms follow.", "cell_ang": [[10.179, 0.0, 0.0], [0.0, 10.368, 0.0], [0.0, 0.0, 23.0]], "atoms": ["B1 0.00 0.00 0.00", "F2 -3.90 -1.35 -0.41", "F3 -1.53 0.00 -0.21", "F4 0.16 -0.05 1.33", "Hf5 -3.18 0.22 -1.52", "O6 0.61 1.16 -0.65", "Hf7 -5.09 -2.54 -1.81", "Hf8 2.16 -0.14 -1.66", "O 0.48 -1.17 -0.72", "O -4.26 1.54 -0.66", "O 3.68 -1.25 -1.13", "O 1.64 -1.58 -3.00", "O -1.74 1.36 -2.38", "O 3.32 1.40 -2.28", "O -4.18 -4.05 -0.76", "O -6.58 -3.84 -2.43", "Hf -0.28 2.63 -1.88", "O -3.59 -1.40 -2.87", "O -4.12 1.10 -3.28", "O -5.88 -1.84 -3.77", "O 1.05 0.98 -3.30", "O -3.85 -4.10 -3.35", "Hf -5.35 2.67 -1.87", "Hf 0.24 -2.83 -1.92", "Hf -2.53 2.13 -4.20", "O 1.37 3.66 -2.75", "Hf 2.55 2.14 -4.16", "Hf -2.85 -5.11 -1.67", "Hf -7.47 -2.99 -4.26", "Hf 0.36 -0.46 -4.60", "O -1.39 3.96 -1.01", "Hf -4.73 -0.44 -4.58"]}, "run_times": ["the ground state of a slab in VASP, in PBEsol and then r²SCAN and then HSE06, with its answer to a field (100 atoms): 1,947 s on 16 vCPUs (AMD EPYC).", "a core hole of a slab in VASP, in PBEsol and then r²SCAN and then HSE06, 8 runs (100 atoms): 1,016 to 1,788 s each on 16 vCPUs (AMD EPYC, Intel Xeon)."]}